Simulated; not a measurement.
{"formula": "Sc6Co5", "space_group": "Immm", "property": "altermagnetism and spin splitting", "method": {"name": "r²SCAN", "program": "dft", "known_error": "Its classing of a given order agreed with a second analysis for all 137 antiferromagnets in our tests, so it is as sure as the calculated order and structure."}, "notes": ["The remaining notes are on the crystal's structure and ground state.", "r²SCAN puts the magnetic metals Cr, Fe and Co too low in energy beside many of their compounds, so one that has been made can seem unstable, most of all where that element is among its competing phases.", "r²SCAN can give a metal moments that are too large, or that the real one lacks, and can choose the wrong order."], "structure": {"cell": {"a": 4.461, "b": 6.145, "c": 13.337}, "sites": [["Sc", "4g", 0, 0.2538, 0], ["Sc", "8l", 0, 0.2474, 0.3342], ["Co", "2b", 0, 0.5, 0.5], ["Co", "4i", 0, 0, 0.1649], ["Co", "4j", 0.5, 0, 0.3275]], "relaxed_in": "r²SCAN", "starting_structure": "a calculated one from the Alexandria database"}, "values": {"is_altermagnet": false, "largest_spin_moment_within_a_sphere_μB": 1.21}, "ground_state": {"method": "r²SCAN", "program": "dft", "energy_above_hull_meV_per_atom": 60, "magnetic_order": "antiferromagnetic"}, "notes_on_the_results": {"notes": ["In the calculated order, spins are opposed in all of the Co2–Co3 pairs at 3.07 Å and in none at 3.11 Å. An element's sites are numbered as they come in the structure. The real crystal's pattern can be another.", "It isn't an altermagnet, since a translation takes one spin's atoms to the other's, which makes the two spins' bands the same at every k-point. None of the orders that were searched is one."]}}